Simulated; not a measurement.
{"material": "amorphous Al₃₂Ge₇Te₆₁ oxide", "nominal_atomic_percent": {"Al": 11.27, "Ge": 2.46, "O": 64.79, "Te": 21.48}, "how_its_cells_were_made": "The learned potential PET-MAD-S 1.6 cooled 6 melts of about 100 atoms (starting temperature 3100 to 3400 K) at 69 to 75 K/ps, with its pressure corrected to DFT's, to 45% of their starting temperature, and then to 300 K in a few ps. VASP, in r²SCAN+rVV10 without spin, then relaxed each glass's atoms and volume at 0 K. Springs kept the hot anions from pairing. So fast a quench leaves more disorder than a real glass has, and the composition may really crystallise or unmix.", "cell": "Number 1 of 6. One cell's values scatter about the glass's.", "atoms_in_the_cell": {"Al": 12, "Ge": 2, "O": 66, "Te": 22}, "structure": {"method": "A learned potential's quench, last relaxed in r²SCAN+rVV10 by our DFT code.", "cubic_cell_side_angstrom": 11.392, "positions_angstrom": {"Al": [[0.72, 2.98, 10.35], [3.81, 4.49, 1.45], [8.44, 10.58, 3.89], [0.94, 8.32, 5.45], [5.63, 0.12, 4.84], [5.62, 5.71, 3.85], [5.95, 9.04, 3.49], [8.65, 11.22, 9.14], [2.91, 6.17, 3.21], [6.59, 2.75, 4.6], [3.76, 3.92, 4.98], [6.13, 1.57, 7.66]], "Ge": [[7.59, 4.31, 8.89], [0.74, 7.2, 8.36]], "O": [[9.99, 10.5, 8.2], [6.3, 1.49, 5.88], [9.42, 0.19, 4.96], [4.15, 6.12, 7.7], [2.26, 4.44, 6.11], [4.58, 10.8, 6.04], [7.79, 3.74, 5.57], [10.42, 2.47, 6.27], [4.56, 5.0, 11.23], [0.45, 2.83, 8.62], [0.48, 7.48, 0.41], [0.65, 10.28, 11.35], [5.53, 8.52, 10.43], [7.91, 9.46, 9.29], [0.01, 1.71, 11.28], [4.04, 2.73, 1.3], [6.57, 2.99, 8.6], [2.91, 4.22, 3.18], [5.79, 1.22, 3.47], [4.66, 5.81, 2.33], [0.13, 9.63, 6.34], [3.07, 2.19, 4.71], [5.37, 3.92, 4.18], [9.03, 8.94, 3.84], [1.28, 6.32, 3.96], [7.41, 5.61, 3.45], [7.11, 0.24, 8.31], [10.77, 7.32, 5.19], [4.43, 1.1, 8.16], [0.9, 8.78, 9.33], [11.39, 4.45, 11.06], [1.51, 7.24, 6.82], [6.81, 5.6, 9.82], [2.3, 5.58, 1.2], [1.99, 6.39, 9.65], [0.57, 1.01, 4.18], [6.12, 5.81, 5.95], [0.48, 9.0, 3.66], [0.49, 3.55, 4.01], [10.17, 9.28, 1.52], [4.5, 3.54, 6.67], [7.74, 2.67, 3.18], [3.16, 0.39, 0.01], [2.45, 3.06, 10.56], [6.83, 10.23, 4.5], [9.91, 5.16, 4.02], [9.09, 4.01, 9.81], [1.57, 0.28, 9.05], [6.13, 11.13, 0.02], [6.96, 4.38, 1.02], [4.5, 10.07, 3.43], [8.72, 1.98, 0.69], [10.35, 7.74, 8.1], [8.9, 6.32, 1.15], [2.56, 9.03, 5.05], [3.93, 5.93, 4.77], [3.26, 9.9, 8.17], [9.5, 1.45, 8.82], [8.14, 0.05, 2.38], [6.31, 8.08, 7.49], [6.4, 8.88, 1.79], [2.95, 7.91, 2.55], [8.32, 5.31, 7.65], [5.78, 7.54, 4.29], [9.45, 10.97, 10.85], [11.32, 5.54, 8.56]], "Te": [[2.61, 9.61, 3.28], [6.18, 5.91, 0.18], [6.15, 9.56, 8.73], [4.81, 7.28, 6.22], [9.83, 9.13, 6.94], [10.21, 5.51, 10.12], [2.31, 7.04, 11.39], [8.05, 5.56, 5.77], [3.21, 0.09, 7.12], [10.41, 7.96, 3.04], [8.62, 4.79, 2.17], [0.09, 5.36, 5.09], [10.13, 0.76, 0.82], [10.26, 1.84, 4.49], [1.87, 2.42, 3.31], [5.18, 9.67, 0.57], [2.2, 10.2, 9.97], [6.99, 1.49, 1.88], [11.05, 1.33, 7.81], [3.24, 4.44, 7.71], [3.96, 2.0, 10.94], [10.66, 9.02, 11.09]]}}, "density": {"method": "The volume that VASP's r²SCAN+rVV10 gave after the learned potential's quench.", "known_error": "It was 4% from the measured density (root mean square) in 45 oxide glasses and dense films.", "g_per_cm3": 4.87}, "thermal_conductivity": {"method": "Calculated by the harmonic theory of Allen and Feldman, in r²SCAN+rVV10 without spin, by our plane-wave PAW DFT code. That relaxed the cell's atoms again at its volume, to 0.003 eV/Å, and found its force constants by perturbation theory, at 500 eV and Γ. They were interpolated to 4×4×4 wavevectors, with the long-ranged forces of the Born charges. A mode's diffusivity sums its couplings to the others by the heat flux, and we gave that sum's delta function a Gaussian's standard deviation of 1.1 meV, which is four spacings of the lower half of the modes. The modes have Bose–Einstein statistics, and the structure is frozen at every temperature. Anharmonicity, the long free paths of sound waves, any electrons' heat and a film's interfaces are left out.", "known_error": "It usually reads low, and it failed its check on films. For about 55 bulk oxide glasses at room temperature, it gave a median 0.8 of the measured value, and 0.65 to 1.1 for eight in ten. About a quarter of those were measured as diffusivities, which we multiplied by our own heat capacities. For 19 oxide and nitride films the median was 0.8 too, but that range was 0.5 to 1.6, and it predicted the changes between one laboratory's films no better than assuming none. In–Zn and In–Ga–Zn oxides read 0.45 to 0.75, and no oxide of Hf or Zr could be checked. Other temperatures are nearly unchecked, and the cold values can be much lower still, as Si₃N₄'s was at 100 K.", "at_300_k_w_per_m_k": 0.531, "along_x_y_and_z_at_300_k_w_per_m_k": [0.518, 0.537, 0.537], "by_temperature_w_per_m_k": {"100 K": 0.286, "150 K": 0.379, "200 K": 0.446, "250 K": 0.495, "300 K": 0.531, "400 K": 0.577, "500 K": 0.603, "600 K": 0.619}}, "dielectric_response": {"method": "Perturbation theory in r²SCAN+rVV10 by our DFT code, on a shifted 2×2×2 mesh, with the ions' part from the harmonic modes at Γ. One soft mode can dominate that part in a cell.", "known_error": "These weren't themselves checked against measurements. In 356 oxide cells both constants were a median 2% above those of a method in VASP, whose static constant erred by about 25% against measured oxides. That one was 1.6 to 1.8 times too high for five of nine films with much La or Zr, and only 0.4 to 0.6 of the four highest measured constants, those of Nb₂O₅, SrTa₂O₆, LaLuO₃ and a bismuth borate.", "electronic_dielectric_constant": 3.83, "static_dielectric_constant": 15.6, "mean_born_charges_e": {"Al": 3.08, "Ge": 3.81, "O": -1.98, "Te": 3.9}}, "run_times": ["r²SCAN+rVV10 relaxation, perturbation theory with a field and Allen–Feldman sums in our DFT code (102 atoms): 681 s on 16 vCPUs (AMD EPYC)."]}